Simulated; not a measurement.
{"formula": "CuGaTe2", "space_group": "I-42d", "property": "the band gap in LAK, TASK, mTASK or HLE17, semilocal stand-ins for a hybrid", "method": {"name": "a meta-GGA made for gaps, starting from the crystal as relaxed in r²SCAN+rVV10", "program": "VASP 6.6.1", "settings": {"functional": "mTASK"}, "run_in": "mTASK", "in_general": "Each meta-GGA is self-consistent on the ground state's structure and magnetic order, without spin–orbit coupling. In our tests against measured gaps, mean errors for s–p semiconductors and wide-gap insulators were: TASK +0.1 and −0.5 eV, mTASK +0.4 and +0.5, LAK −0.2 and −2.4, HLE17 −0.3 and −1.7, and r²SCAN −0.6 and −2.5. All were low for oxides with empty d shells, and TASK averaged −0.7 in oxides and fluorides. VASP gives the levels, and our own scripts find the band edges. Any check in GPAW calls Libxc through a wrapper of our own for LAK and HLE17, and makes some of its PAW files afresh."}, "values": {"band_gap_in_mTASK_in_eV": 1.17, "excess_of_the_least_direct_gap_over_the_band_gap_in_mTASK_in_eV": 0}, "structure": {"cell": {"a": 6.002, "c": 11.954}, "sites": [["Cu", "4a", 0, 0, 0], ["Ga", "4b", 0, 0, 0.5], ["Te", "8d", 0.2382, 0.25, 0.125]], "relaxed_in": "r²SCAN+rVV10", "starting_structure": "a calculated one from the Materials Project"}, "notes_on_the_results": {"notes": ["Band gap in mTASK, by VASP, on the structure that r²SCAN+rVV10 gave: 1.17 eV, direct, at Γ.", "Band gap in r²SCAN+rVV10 itself, by our DFT code in the ground state: 0.78 eV, direct, at Γ."]}, "run_times": {"this_calculation": ["VASP, mTASK ground state and band-edge search (8 atoms, 5×5×5 k-mesh): 2.5 min on 16 vCPUs (Intel Xeon)."]}}